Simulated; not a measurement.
{"formula": "BaCa2(PO4)2", "space_group": "R-3", "property": "band gap under pressure", "method": {"name": "r²SCAN, from cells of slightly less and more volume with the shape and atoms relaxed, at 0 K", "program": "dft", "known_error": "In our tests of r²SCAN on nine mostly stiff crystals without moments, the gap's dE/d ln V was on average 1.0 eV from the measured one and its dE/dP 7 meV per GPa, though a soft crystal's error per GPa can be many times that."}, "notes": ["The remaining notes are on the crystal's structure and ground state.", "The gap in r²SCAN is typically 20 to 30% too narrow, by our tests."], "values": {"gap_slope_with_pressure_meV_per_GPa": 33.1, "gap_slope_with_log_volume_eV": -2.91, "least_direct_gap_slope_with_log_volume_eV": -2.56, "hydrostatic_bulk_modulus_GPa": 88.1}, "structure": {"cell": {"a": 5.35, "c": 19.74}, "sites": [["Ba", "3a", 0, 0, 0], ["Ca", "6c", 0, 0, 0.2046], ["P", "6c", 0, 0, 0.4114], ["O", "6c", 0, 0, 0.3336], ["O", "18f", 0.0281, 0.4472, 0.2284]], "relaxed_in": "r²SCAN", "starting_structure": "a calculated one from the Open Quantum Materials Database"}, "ground_state": {"method": "r²SCAN", "program": "dft", "energy_above_hull_meV_per_atom": 40, "band_gap_eV": 6.43, "magnetic_order": "none"}, "notes_on_the_results": {"notes": ["With 2% less and more volume (steps of 0.02 in ln V), and the shape and atoms relaxed, the pressure changes by +1.87 and −1.65 GPa, which is a bulk modulus of 88.1 GPa. Each 1% of volume changes a by 0.32% and c by 0.36%.", "The r²SCAN gap changes by +61 meV when squeezed and by −55 meV when stretched, so dE/d ln V is −2.91 eV and dE/dP is 33.1 meV per GPa.", "The least direct gap changes by +53 meV when squeezed and by −49 meV when stretched, so its dE/d ln V is −2.56 eV and its dE/dP is 29.1 meV per GPa."]}, "run_times": {"this_property": ["r²SCAN relaxation in a fixed cell, 7 runs (13 atoms, 245 k-points): from 7 s (1 step) to 11 s (6 steps) on 16 vCPUs (AMD EPYC), summing to 63 s.", "r²SCAN single point with band energies, 3 runs (13 atoms, 81 k-points): from 8 s (bands at 27 k-points) to 10 s (bands at 54 k-points) on 4 vCPUs (AMD EPYC), summing to 28 s.", "Together these used 19 vCPU-minutes."]}}